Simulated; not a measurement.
{"formula": "LiBaLaSe3", "space_group": "Cmcm", "property": "refractive index and optical absorption", "method": {"name": "r²SCAN+rVV10 by independent particles, moved to HSE06's gap, without excitons, local fields, phonons or spin–orbit coupling", "program": "dft", "known_error": "In our tests on 54 crystals with direct gaps over 1.2 eV, it missed the refractive index measured below the gap by 3% on average, while Abbe numbers were about a quarter too high, and absorption near the edge was often only half the measured."}, "notes": ["r²SCAN+rVV10 misplaces the f levels of La, so the transitions from or to them are unreliable.", "The onsets share the error of HSE06's gap. In our tests on 150 semiconductors to which it gave 1 to 4 eV, HSE06 missed the measured gap by 0.3 eV on average, and was up to about 1 eV too narrow in ionic ones.", "Coordinates of k are in the reciprocal axes of the conventional cell.", "The remaining notes are on the crystal's structure and ground state.", "The gap in r²SCAN+rVV10 is typically 20 to 30% too narrow, by our tests."], "structure": {"cell": {"a": 4.376, "b": 13.942, "c": 11.205}, "sites": [["Li", "4c", 0, 0.4716, 0.25], ["Ba", "4c", 0, 0.7475, 0.25], ["La", "4a", 0, 0, 0], ["Se", "4c", 0, 0.0722, 0.25], ["Se", "8f", 0, 0.3628, 0.0696]], "relaxed_in": "r²SCAN+rVV10", "starting_structure": "a calculated one from the Open Quantum Materials Database"}, "values": {"refractive_index_at_long_wavelengths": 2.37, "electronic_permittivity": 5.61, "refractive_index_at_589_nm": 2.53, "refractive_index_at_589_nm_by_polarisation": {"along a": 2.58, "along b": 2.48, "along c": 2.51}, "birefringence_at_long_wavelengths": 0.074, "birefringence_at_589_nm": 0.095, "abbe_number": null, "onset_of_direct_absorption_at_1_per_μm_eV": 2.95, "onset_above_band_gap_eV": 0.49, "onset_of_direct_absorption_at_10_per_μm_eV": 3.77, "direct_absorption_at_589_nm_per_μm": 0, "efficiency_of_an_ideal_solar_cell_0.5_μm_thick_by_direct_absorption_percent": 5.1}, "ground_state": {"method": "r²SCAN+rVV10", "program": "dft", "energy_above_hull_meV_per_atom": 0, "magnetic_order": "none"}, "notes_on_the_results": {"notes": ["Every transition is moved up by 0.39 eV, which makes the least direct gap 2.63 eV, as in HSE06. The band gap in HSE06 is 2.45 eV, and without phonons nothing is absorbed between the two.", "The transition across r²SCAN+rVV10's least direct gap, at the zone-boundary point k = (0, 1, 0), is weak: its Kane energy 2|p|²/m is 0.20 eV, as a mean over polarisations (0.00 along a, 0.00 along b and 0.61 along c). The first transition at that point whose mean Kane energy is 1 eV or more lies 0.55 eV higher.", "Direct absorption that is under 1 per μm, but can still matter in a thick piece, begins at the least direct gap of 2.63 eV.", "Some polarisation reaches 1 per μm at 2.93 eV, and at 3.06 eV all of them do, a spread of 0.13 eV. By axis, it is first reached at 2.94 eV along a, 3.06 eV along b and 2.93 eV along c.", "Up to 10 eV, the mean ε₂, smoothed by 0.1 eV, has peaks of 8.3 at 4.3 eV, 8.2 at 5.0 eV and 9.7 at 6.3 eV.", "The mean index rises by 0.1439 from 656 to 486 nm, for an Abbe number of 10.6, which doesn't count, since the crystal absorbs at or near those wavelengths.", "Sunlight (AM1.5G) offers 6.8 mA/cm² above the band gap of 2.45 eV, of which a film 500 nm thick on a mirror, with no reflection at its front, absorbs 2.6 by direct transitions. With only the radiative loss of a perfect absorber with that gap, a film's efficiency would be 5.1%.", "Spin–orbit coupling, which is left out, narrows the band gap by 0.12 eV, but hardly changes the least direct one."]}, "run_times": {"this_property": ["HSE06 single point with band energies (12 atoms, 24 k-points, bands at 3 k-points): 33 s on 16 vCPUs (Intel Xeon).", "r²SCAN+rVV10 single point with independent-particle optics (12 atoms, 81 k-points, 167 bands, k·p interpolation between the k-points): 2.1 min on 4 vCPUs (Intel Xeon).", "r²SCAN+rVV10 single point with independent-particle optics (12 atoms, 81 k-points, 1 k-point for the optics, 57 empty bands): 51 s on 4 vCPUs (Intel Xeon).", "Together these used 21 vCPU-minutes."]}}